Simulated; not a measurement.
{"formula": "Ba3V2O8", "space_group": "R-3m", "property": "point defect", "of": {"defect": "W on V's site"}, "method": {"name": "HSE06 supercell at one k-point, with the atoms held where r²SCAN left them after a search in PBEsol, and corrected for its size", "program": "VASP 6.6.1, with our DFT code for the band gap and the permittivities, and pydefect 0.10.1 for the correction", "known_error": "Twenty donors' levels were 0.13 eV from measured ones on average, but the eight deeper than 0.1 eV were 0.3 off and the worst 1.2."}, "notes": ["Charges from +1 to −1 were calculated, in a supercell of 52 atoms whose images lie 9.8 Å apart. There, at one mean-value k-point, away from Γ, VASP relaxed ten defect structures with PBEsol, and then, with r²SCAN, the best at each charge that the defect held. A relaxation stops, often at its first step in the second functional, once it is predicted to gain under 4 meV more in the first or 8 meV in the second, and that gain is counted. One that runs out of steps may have up to 50 meV left. The size correction (after Kumagai and Oba) uses a static permittivity of 10 to 24 by axis.", "Where W has a partly filled d or f shell, its levels are less sure, since its structures and spins are r²SCAN's, and a hybrid too can misplace such a shell.", "Only the nearest neighbours are listed, so longer bonds may be left out.", "The remaining notes are on the crystal's structure and ground state.", "In our tests on thirteen oxides of pentavalent V, the gap in r²SCAN was from 13% narrower than the measured one to 30% wider, and more often wider."], "caution": "Some of these results are doubtful; see the notes after them.", "values": {"host_band_gap_eV": 5.38, "stable_charges": [1, 0, -1], "transition_levels": [{"charges": "+1/0", "above_valence_band_eV": 4.4, "below_conduction_band_eV": 0.98}, {"charges": "0/-1", "above_valence_band_eV": 5.27, "below_conduction_band_eV": 0.11}]}, "structure": {"cell": {"a": 5.79, "c": 21.344}, "sites": [["Ba", "3a", 0, 0, 0], ["Ba", "6c", 0, 0, 0.2051], ["V", "6c", 0, 0, 0.4072], ["O", "6c", 0, 0, 0.3276], ["O", "18h", 0.161, 0.839, 0.5657]], "relaxed_in": "r²SCAN", "starting_structure": "a measured one from the Crystallography Open Database"}, "ground_state": {"method": "r²SCAN", "program": "our DFT code", "energy_above_hull_meV_per_atom": 0, "magnetic_order": "none"}, "notes_on_the_results": {"notes": ["VASP then ran HSE06 on four of the defect's structures and on the perfect cell, with the atoms held. Those are the states that were stable in r²SCAN or might become so, and the hybrid hasn't tested any other charge. The valence-band top is the perfect cell's highest level, moved by r²SCAN's step from its k-point to the true top, and the gap of 5.4 eV is HSE06's by our DFT code.", "As the Fermi level rises through the gap, the defect's charge goes from +1 to 0, then −1. (+1/0) lies 4.40 eV above the valence-band top and 0.98 eV below the conduction-band bottom. (0/−1) lies 5.27 eV above the valence-band top and 0.11 eV below the conduction-band bottom.", "Counting from the valence-band top, the study from r²SCAN's energies, in the same gap, has (+1/0) at 4.32 eV; (0/−1) unsettled at 5.32 eV. That study's energy at a charge of 0 isn't plain r²SCAN's, whose self-interaction tends to spread a carrier. The trapped electron's energy is taken from its orbital, as calculated in the same structure without that carrier.", "At a charge of +1, it has 4 O at 1.78 Å, where V had 4 O at 1.71 Å. At a charge of 0, with one unpaired electron and 95% of the atoms' spin on one V, it has 4 O at 1.78 Å, where V had 4 O at 1.71 Å. At a charge of −1, it has 4 O at 1.86 to 1.89 Å, where V had 4 O at 1.71 Å, and one O atom has moved 1.1 Å off its site.", "With self-interaction taken out, the study in r²SCAN traps an electron 1.06 eV from the conduction-band bottom, at a charge of 0. Methods can differ by half an eV or more on such a carrier, even on one structure.", "The level (0/−1) lies so near the conduction-band bottom that the charge −1 may not be stable. In the study in r²SCAN, the last electron at a charge of −1 is bound hardly more deeply, if at all, than one that traps itself in the perfect crystal, which gains 0.72 eV with its self-interaction avoided. So it may belong or pass to the host, and that charge may not be stable. In such a compound of V, HSE06's gap may be too wide as well as too narrow, and the levels' depths err with it."]}, "run_times": {"this_property": ["Our DFT code, r²SCAN single point (13 atoms, 4×4×4 k-mesh): 16 s on 4 vCPUs (Intel Xeon Platinum 8488C).", "Our DFT code, HSE06 single point with band energies (13 atoms, 25 k-points, bands at 3 k-points): 24 s on 16 vCPUs (AMD EPYC).", "Our DFT code, r²SCAN single point with band energies (13 atoms, 108 k-points, bands at 4 k-points): 6 s on 4 vCPUs (AMD EPYC).", "Our DFT code, r²SCAN DFPT Γ-point phonons, permittivity and Born charges with their ground state (13 atoms, 4×4×4 k-mesh, 4×4×4 k-mesh for the density and further k-points of its own for the field's response): 41 s on 4 vCPUs (AMD EPYC 9R45).", "pydefect, finite-size charge corrections, 18 runs: 2 to 3 s each on 4 vCPUs (Intel Xeon), summing to 38 s.", "Its runs, timed or not, include those on the perfect crystal, and the semilocal search for the defect's structures."]}}